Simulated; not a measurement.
{"formula": "Y3Zn3Ga8", "space_group": "Immm", "property": "relaxed structure and formation energy", "method": {"name": "r²SCAN", "program": "dft", "known_error": "On alloys and other crystals with few anions or none in our tests, it missed measured formation enthalpies by 0.05 eV per atom and volumes by 1.5% on average. Its competing phases and elements may have used any of our builds. Put on one zero, their energies agreed within 0.13 meV per atom in nine of ten, but about one magnetic run in fifty ended in another state."}, "notes": ["A learned potential took the relaxation's first steps, and DFT finished it. No distortion of lower symmetry was looked for, except any that an order of spins or orbitals brings, so the crystal may be unstable against one.", "The hull is built from a list of measured and predicted phases of these elements, in the same method. Most of those were relaxed by a learned potential and then loosely by DFT, which in a few left the potential's cell as it was.", "In our tests the cohesive energies of 22 transition metals missed by 0.4 eV per atom on average, and a compound carries its elements' errors in proportion.", "The states at the Fermi level are averaged over about 0.1 eV.", "A label such as Y1 counts that element's sites, in the structure's order.", "The formation energy is relative to hcp Y (ferromagnetic in r²SCAN, unlike the real metal; the moments lower that metal by about 40 meV per Y atom), hcp Zn and α-Ga.", "Our list of phases has no other structure of this formula, so none was compared."], "structure": {"cell": {"a": 4.182, "b": 9.751, "c": 12.514}, "sites": [["Y", "2a", 0, 0, 0], ["Y", "4i", 0, 0, 0.3132], ["Zn", "2d", 0.5, 0, 0.5], ["Zn", "4h", 0, 0.2062, 0.5], ["Ga", "8l", 0, 0.2808, 0.1383], ["Ga", "8l", 0, 0.371, 0.3409]], "relaxed_in": "r²SCAN", "before_relaxation": {"source": "a calculated one from the Alexandria database", "space_group": "Immm", "cell": {"a": 4.221, "b": 9.982, "c": 12.472}, "sites": [["Y", "2a", 0, 0, 0], ["Y", "4i", 0, 0, 0.3137], ["Zn", "2d", 0.5, 0, 0.5], ["Zn", "4h", 0, 0.2029, 0.5], ["Ga", "8l", 0, 0.28, 0.139], ["Ga", "8l", 0, 0.3726, 0.3418]]}}, "values": {"formation_energy_eV_per_atom": -0.492, "energy_above_hull_meV_per_atom": 42, "cohesive_energy_eV_per_atom": 3.31, "band_gap_eV": 0.0, "states_at_fermi_level_per_eV_per_atom": 0.31, "unenhanced_sommerfeld_coefficient_mJ_per_K2_per_mol_of_atoms": 0.72, "density_g_per_cm3": 6.64, "volume_Å3_per_atom": 18.22, "magnetic_order": "none", "dimensions_of_bonding": 3, "is_polar": false, "nearest_neighbours_Å": {"Ga–Ga": 2.52, "Zn–Ga": 2.56, "Y–Ga": 3.05}, "neighbours": {"Y1": "12 Ga (8 at 3.15 and 4 at 3.24 Å) and 4 Zn at 3.55 Å", "Y2": "10 Ga (4 at 3.05, 4 at 3.11 and 2 at 3.51 Å) and 4 Zn (2 at 3.08 and 2 at 3.14 Å)", "Zn1": "4 Ga at 2.75 Å, 4 Zn at 2.90 Å and 4 Y at 3.14 Å [cuboctahedron]", "Zn2": "6 Ga (2 at 2.56 and 4 at 2.72 Å), 2 Zn at 2.90 Å and 4 Y (2 at 3.08 and 2 at 3.55 Å)", "Ga1": "3 Ga (2 at 2.58 and 1 at 2.68 Å), 3 Zn (2 at 2.72 and 1 at 2.75 Å) and 4 Y (2 at 3.05, 1 at 3.24 and 1 at 3.51 Å) [3 more Ga at 3.46 to 3.54 Å]", "Ga2": "4 Ga (1 at 2.52, 2 at 2.58 and 1 at 2.68 Å), 1 Zn at 2.56 Å and 4 Y (2 at 3.11 and 2 at 3.15 Å)"}, "shortest_distances_of_other_pairs_Å": {"Y–Y": 3.92}, "lowest_mixture_of_other_formulas": [{"formula": "YZn2Ga2", "space_group": "I4/mmm", "share_of_atoms": 0.536, "formation_energy_eV_per_atom": -0.524, "structure_is_by_analogy": true}, {"formula": "Y3Ga8", "space_group": "C2/m", "share_of_atoms": 0.314, "formation_energy_eV_per_atom": -0.64, "structure_is_by_analogy": true}, {"formula": "YGa6", "space_group": "P4/nbm", "share_of_atoms": 0.15, "formation_energy_eV_per_atom": -0.345, "structure_is_from": "the Materials Project"}], "energy_above_that_mixture_meV_per_atom": 42}, "notes_on_the_results": {"notes": ["No lower state came from starting with parallel or opposed spins."]}, "run_times": {"relaxation_and_ground_state": ["The learned potential PET-MAD, first guess at the structure, which DFT may not use (14 atoms): 11 s on 4 vCPUs (Intel Xeon).", "r²SCAN single point, 4 runs (14 atoms): from 12 s (135 k-points, light settings) to 31 s (180 k-points, light settings) on 4 vCPUs, summing to 95 s.", "r²SCAN single point, 10 runs: from 6 s (14 atoms, 375 k-points) to 13 s (14 atoms, 135 k-points, spin-polarised, light settings) on 16 vCPUs, summing to 1.7 min.", "r²SCAN relaxation, 2 runs (14 atoms): 13 s (135 k-points, 6 steps) and 25 s (375 k-points, 4 steps) on 16 vCPUs (AMD EPYC).", "r²SCAN single point with band energies (14 atoms, 192 k-points, bands at 166 k-points): 15 s on 16 vCPUs (AMD EPYC).", "Together these used 48 vCPU-minutes."]}}